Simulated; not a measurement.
{"material": "Sr(111) on Ni₂Si(100) (Co₂Si structure)", "family": "metal films on silicides and a germanide", "design": {"metal": "Sr(111)", "substrate": "Ni2Si(100)"}, "interface": "Sr(111) on Ni₂Si(100) (Co₂Si structure)", "metal_structure": "fcc", "model": "A clean film on a clean face, at 0 K. It is strained to a common cell with at least six of its atoms to a layer, and never to a smaller one or a multiple of that, even where the two lattices match, so it usually meets the face at many different sites. The work of adhesion is the work to part them, or twice the metal's surface energy if that is less. The contact angle follows from it by the Young–Dupré equation.", "method": "r²SCAN+rVV10 with PAW at 450 eV, in the DFT code. The learned potential PET-MAD searched for the face's reconstruction and the film's placing, and DFT relaxed the lowest that it found, with the ceramic's lower half held and the film's outer layers rigid. There is no dipole correction. Each material's crystal and surface energy, and an insulator's band edges, were calculated once beforehand, and aren't among this design's timed runs.", "check_against_measurements": {"summary": "No measurement of wetting was found for these crystals, so the values are unchecked. On insulating oxides and halides, the same method's changes were 0.73 J/m² off, against 0.84 for predicting none.", "properties": {}}, "known_limit": "The work to part is the strained film's, while the metal's surface energy is the unstrained one. The contact angle, the cap on the work of adhesion and any interface energy therefore mix the two, and may be biased where the strain changes the film's area by over 5%, as it does in this cell. The size of that bias wasn't calculated.", "work_of_adhesion_J_per_m2": 0.86, "work_to_part_J_per_m2": 2.63, "work_to_part_before_sides_relax_J_per_m2": 2.75, "work_to_part_by_PET_MAD_J_per_m2": 2.27, "given_back_as_sides_relax_J_per_m2": {"film": 0.04, "ceramic": 0.08}, "contact_angle_degrees": 0, "metal_surface_energy_J_per_m2": 0.43, "ceramic_surface_energy_mean_of_both_faces_J_per_m2": 2.29, "first_layer_above_highest_ceramic_atom_angstrom": 1.92, "first_layer_to_nearest_ceramic_atom": {"Sr–Ni": {"least_angstrom": 2.88, "mean_angstrom": 3.06, "film_atoms": 7, "film_atoms_near_the_least": 6, "near_means_within_angstrom": 0.35}, "Sr–Si": {"least_angstrom": 3.03, "mean_angstrom": 3.13, "film_atoms": 7, "film_atoms_near_the_least": 7, "near_means_within_angstrom": 0.35}}, "in_the_top_angstrom_of_a_cell_of_the_bare_face": "2 Ni and 2 Si", "area_angstrom2": 103.4, "film_principal_strains": [-0.0057, -0.0679], "angle_as_laid_between_film_shortest_in_plane_bond_and_face_shortest_repeat_degrees": 28.4, "k_mesh": [4, 2, 1], "crystals": ["Ni₂Si is indexed in Pnma, with a = 4.908 Å, b = 3.693 Å, c = 6.997 Å, as DFT relaxed it. It started from the Crystallography Open Database's entry 2310985, which PET-MAD relaxed first."], "structure_relaxed_by_PET_MAD": {"cell_angstrom": [[-7.386, 0.0, 0.0], [-3.693, -13.993, 0.0], [0.0, 0.0, 32.853]], "elements": ["Ni", "Ni", "Ni", "Ni", "Ni", "Ni", "Ni", "Ni", "Si", "Si", "Si", "Si", "Si", "Si", "Si", "Si", "Ni", "Ni", "Ni", "Ni", "Ni", "Ni", "Ni", "Ni", "Ni", "Ni", "Ni", "Ni", "Ni", "Ni", "Ni", "Ni", "Si", "Si", "Si", "Si", "Si", "Si", "Si", "Si", "Ni", "Ni", "Ni", "Ni", "Ni", "Ni", "Ni", "Ni", "Ni", "Ni", "Ni", "Ni", "Ni", "Ni", "Ni", "Ni", "Si", "Si", "Si", "Si", "Si", "Si", "Si", "Si", "Ni", "Ni", "Ni", "Ni", "Ni", "Ni", "Ni", "Ni", "Ni", "Ni", "Ni", "Ni", "Ni", "Ni", "Ni", "Ni", "Si", "Si", "Si", "Si", "Si", "Si", "Si", "Si", "Ni", "Ni", "Ni", "Ni", "Ni", "Ni", "Ni", "Ni", "Sr", "Sr", "Sr", "Sr", "Sr", "Sr", "Sr", "Sr", "Sr", "Sr", "Sr", "Sr", "Sr", "Sr", "Sr", "Sr", "Sr", "Sr", "Sr", "Sr", "Sr", "Sr", "Sr", "Sr", "Sr", "Sr", "Sr", "Sr"], "positions_angstrom": [[-6.466, -4.841, 5.5], [-2.773, -4.841, 5.5], [-6.466, -11.838, 5.5], [-10.159, -11.838, 5.5], [-6.466, -0.36, 6.156], [-2.772, -0.36, 6.156], [-6.466, -7.357, 6.156], [-2.772, -7.357, 6.156], [-6.465, -2.65, 6.143], [-2.772, -2.65, 6.143], [-6.465, -9.647, 6.143], [-2.772, -9.647, 6.143], [-4.619, -6.071, 6.118], [-8.312, -6.071, 6.118], [-4.619, -13.067, 6.118], [-8.312, -13.067, 6.118], [-4.619, -3.866, 6.807], [-8.312, -3.866, 6.807], [-4.619, -10.862, 6.807], [-8.312, -10.862, 6.807], [-4.619, -1.458, 7.31], [-0.926, -1.458, 7.31], [-4.619, -8.455, 7.31], [-8.312, -8.455, 7.31], [-6.465, -5.513, 7.817], [-2.772, -5.513, 7.817], [-6.465, -12.51, 7.817], [-10.158, -12.51, 7.817], [-6.464, -3.036, 8.434], [-2.771, -3.036, 8.434], [-6.464, -10.033, 8.434], [-2.771, -10.033, 8.434], [-6.465, -0.737, 8.528], [-2.772, -0.737, 8.528], [-6.465, -7.734, 8.528], [-2.772, -7.734, 8.528], [-4.617, -4.3, 9.004], [-8.31, -4.3, 9.004], [-4.617, -11.297, 9.004], [-8.31, -11.297, 9.004], [-4.618, -6.559, 9.233], [-8.312, -6.559, 9.233], [-4.618, -13.556, 9.233], [-8.312, -13.556, 9.233], [-4.616, -2.051, 9.813], [-0.923, -2.051, 9.813], [-4.616, -9.048, 9.813], [-8.31, -9.048, 9.813], [-6.465, -5.004, 10.269], [-2.772, -4.995, 10.274], [-6.465, -12.007, 10.267], [-10.158, -11.989, 10.272], [-6.462, -0.452, 10.795], [-2.77, -0.468, 10.866], [-6.462, -7.463, 10.845], [-2.77, -7.454, 10.81], [-6.463, -2.738, 11.0], [-2.769, -2.741, 11.026], [-6.462, -9.742, 10.988], [-2.769, -9.729, 11.033], [-4.609, -6.267, 11.535], [-8.315, -6.266, 11.53], [-4.605, -13.258, 11.529], [-8.32, -13.258, 11.531], [-4.624, -3.978, 11.651], [-8.304, -3.978, 11.651], [-4.614, -10.971, 11.642], [-8.313, -10.97, 11.641], [-4.68, -1.486, 12.242], [-0.859, -1.484, 12.241], [-4.583, -8.488, 12.25], [-8.345, -8.486, 12.252], [-6.464, -5.595, 12.781], [-2.767, -5.616, 12.784], [-6.462, -12.574, 12.767], [-10.157, -12.614, 12.795], [-6.463, -3.103, 13.26], [-2.77, -3.206, 13.263], [-6.464, -10.151, 13.223], [-2.769, -10.139, 13.299], [-6.461, -0.928, 13.959], [-2.768, -0.929, 13.559], [-6.462, -7.924, 13.684], [-2.767, -7.924, 13.866], [-4.689, -4.387, 13.949], [-8.235, -4.386, 13.95], [-4.613, -11.377, 13.929], [-8.313, -11.377, 13.929], [-4.608, -6.667, 14.097], [-8.315, -6.666, 14.103], [-4.657, -13.665, 14.089], [-8.268, -13.664, 14.086], [-4.528, -2.156, 14.599], [-1.01, -2.154, 14.598], [-4.666, -9.147, 14.623], [-8.258, -9.146, 14.625], [-10.164, -16.825, 16.638], [-13.856, -14.719, 16.628], [-10.165, -12.631, 16.233], [-10.162, -20.827, 16.52], [-13.854, -18.751, 16.278], [-17.548, -24.818, 16.446], [-13.848, -22.689, 16.864], [-15.18, -16.738, 20.308], [-11.485, -14.705, 20.31], [-15.2, -12.724, 20.307], [-15.19, -20.704, 20.357], [-18.894, -18.73, 20.302], [-15.192, -24.726, 20.345], [-18.859, -22.728, 20.367], [-17.423, -16.728, 23.851], [-13.73, -14.729, 23.851], [-10.037, -12.73, 23.851], [-17.423, -20.726, 23.851], [-13.73, -18.727, 23.851], [-17.423, -24.724, 23.851], [-13.73, -22.725, 23.851], [-12.499, -16.728, 27.353], [-16.192, -14.729, 27.353], [-12.499, -12.73, 27.353], [-12.499, -20.726, 27.353], [-16.192, -18.727, 27.353], [-19.885, -24.724, 27.353], [-16.192, -22.725, 27.353]]}, "structure_relaxed_by_DFT": {"cell_angstrom": [[-7.386, 0.0, 0.0], [-3.693, -13.993, 0.0], [0.0, 0.0, 32.853]], "elements": ["Ni", "Ni", "Ni", "Ni", "Ni", "Ni", "Ni", "Ni", "Si", "Si", "Si", "Si", "Si", "Si", "Si", "Si", "Ni", "Ni", "Ni", "Ni", "Ni", "Ni", "Ni", "Ni", "Ni", "Ni", "Ni", "Ni", "Ni", "Ni", "Ni", "Ni", "Si", "Si", "Si", "Si", "Si", "Si", "Si", "Si", "Ni", "Ni", "Ni", "Ni", "Ni", "Ni", "Ni", "Ni", "Ni", "Ni", "Ni", "Ni", "Ni", "Ni", "Ni", "Ni", "Si", "Si", "Si", "Si", "Si", "Si", "Si", "Si", "Ni", "Ni", "Ni", "Ni", "Ni", "Ni", "Ni", "Ni", "Ni", "Ni", "Ni", "Ni", "Ni", "Ni", "Ni", "Ni", "Si", "Si", "Si", "Si", "Si", "Si", "Si", "Si", "Ni", "Ni", "Ni", "Ni", "Ni", "Ni", "Ni", "Ni", "Sr", "Sr", "Sr", "Sr", "Sr", "Sr", "Sr", "Sr", "Sr", "Sr", "Sr", "Sr", "Sr", "Sr", "Sr", "Sr", "Sr", "Sr", "Sr", "Sr", "Sr", "Sr", "Sr", "Sr", "Sr", "Sr", "Sr", "Sr"], "positions_angstrom": [[-6.466, -4.841, 5.5], [-2.773, -4.841, 5.5], [-6.466, -11.838, 5.5], [-10.159, -11.838, 5.5], [-6.466, -0.36, 6.156], [-2.772, -0.36, 6.156], [-6.466, -7.357, 6.156], [-2.772, -7.357, 6.156], [-6.465, -2.65, 6.143], [-2.772, -2.65, 6.143], [-6.465, -9.647, 6.143], [-2.772, -9.647, 6.143], [-4.619, -6.071, 6.118], [-8.312, -6.071, 6.118], [-4.619, -13.067, 6.118], [-8.312, -13.067, 6.118], [-4.619, -3.866, 6.807], [-8.312, -3.866, 6.807], [-4.619, -10.862, 6.807], [-8.312, -10.862, 6.807], [-4.619, -1.458, 7.31], [-0.926, -1.458, 7.31], [-4.619, -8.455, 7.31], [-8.312, -8.455, 7.31], [-6.465, -5.513, 7.817], [-2.772, -5.513, 7.817], [-6.465, -12.51, 7.817], [-10.158, -12.51, 7.817], [-6.464, -3.036, 8.434], [-2.771, -3.036, 8.434], [-6.464, -10.033, 8.434], [-2.771, -10.033, 8.434], [-6.465, -0.737, 8.528], [-2.772, -0.737, 8.528], [-6.465, -7.734, 8.528], [-2.772, -7.734, 8.528], [-4.617, -4.3, 9.004], [-8.31, -4.3, 9.004], [-4.617, -11.297, 9.004], [-8.31, -11.297, 9.004], [-4.618, -6.559, 9.233], [-8.312, -6.559, 9.233], [-4.618, -13.556, 9.233], [-8.312, -13.556, 9.233], [-4.616, -2.051, 9.813], [-0.923, -2.051, 9.813], [-4.616, -9.048, 9.813], [-8.31, -9.048, 9.813], [-6.463, -4.938, 10.281], [-2.77, -4.931, 10.28], [-6.463, -11.935, 10.28], [-10.156, -11.92, 10.281], [-6.463, -0.415, 10.785], [-2.77, -0.433, 10.838], [-6.463, -7.427, 10.82], [-2.77, -7.426, 10.799], [-6.463, -2.686, 11.031], [-2.769, -2.692, 11.068], [-6.462, -9.689, 11.036], [-2.769, -9.68, 11.073], [-4.61, -6.22, 11.501], [-8.316, -6.22, 11.502], [-4.606, -13.211, 11.505], [-8.319, -13.211, 11.504], [-4.622, -3.936, 11.66], [-8.302, -3.936, 11.66], [-4.611, -10.927, 11.661], [-8.313, -10.927, 11.661], [-4.672, -1.426, 12.22], [-0.866, -1.427, 12.219], [-4.599, -8.422, 12.232], [-8.324, -8.422, 12.231], [-6.461, -5.584, 12.755], [-2.769, -5.609, 12.752], [-6.462, -12.562, 12.749], [-10.154, -12.587, 12.769], [-6.462, -3.063, 13.242], [-2.768, -3.187, 13.26], [-6.46, -10.128, 13.233], [-2.767, -10.085, 13.281], [-6.461, -0.89, 13.928], [-2.768, -0.905, 13.575], [-6.46, -7.909, 13.708], [-2.768, -7.855, 13.841], [-4.695, -4.352, 13.933], [-8.226, -4.352, 13.935], [-4.593, -11.345, 13.934], [-8.326, -11.344, 13.934], [-4.623, -6.623, 14.084], [-8.298, -6.623, 14.081], [-4.656, -13.63, 14.062], [-8.266, -13.629, 14.062], [-4.533, -2.13, 14.56], [-1.002, -2.13, 14.559], [-4.648, -9.113, 14.586], [-8.27, -9.111, 14.586], [-10.148, -16.823, 16.594], [-13.843, -14.742, 16.63], [-10.149, -12.706, 16.258], [-10.144, -20.792, 16.527], [-13.846, -18.842, 16.267], [-17.534, -24.797, 16.435], [-13.829, -22.78, 16.822], [-15.179, -16.757, 20.253], [-11.486, -14.73, 20.265], [-15.217, -12.732, 20.228], [-15.179, -20.716, 20.282], [-18.899, -18.754, 20.226], [-15.198, -24.757, 20.272], [-18.843, -22.742, 20.303], [-17.444, -16.726, 23.828], [-13.751, -14.727, 23.828], [-10.058, -12.728, 23.828], [-17.444, -20.724, 23.828], [-13.751, -18.725, 23.828], [-17.444, -24.722, 23.828], [-13.751, -22.723, 23.828], [-12.52, -16.726, 27.33], [-16.213, -14.727, 27.33], [-12.52, -12.728, 27.33], [-12.52, -20.724, 27.33], [-16.213, -18.725, 27.33], [-19.906, -24.722, 27.33], [-16.213, -22.723, 27.33]]}, "work_of_adhesion_is_capped": "The calculated work to part is larger than the metal's own work of cohesion, so the work of adhesion is the latter. The work to part is the interface's, and a margin of under about 0.1 J/m² doesn't settle which would break first.", "run_times": ["search of a film's placings with PET-MAD (124 atoms): 139 s on 16 vCPUs (AMD EPYC).", "r²SCAN+rVV10 relaxation of a slab, 5 runs (28 to 124 atoms): 48 to 382 s each on 16 vCPUs (AMD EPYC, Intel Xeon)."]}